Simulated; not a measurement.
{"formula": "AgIn5Se8", "space_group": "P-42m", "property": "point defect", "of": {"defect": "interstitial Se"}, "method": {"name": "HSE06 supercell at one k-point, with the atoms held where r²SCAN+rVV10 left them after a search in PBEsol, and corrected for its size", "program": "VASP 6.6.1, with our DFT code for the band gap and the permittivities, and pydefect 0.10.1 for the correction"}, "notes": ["Charges from +2 to −2 were calculated, in a supercell of 56 atoms whose images lie 11.6 Å apart. There, at one mean-value k-point, away from Γ, VASP relaxed 17 defect structures with PBEsol, and then, with r²SCAN+rVV10, the best at each charge that the defect held. A relaxation stops, often at its first step in the second functional, once it is predicted to gain under 4 meV more in the first or 8 meV in the second, and that gain is counted. One that runs out of steps may have up to 50 meV left. The size correction (after Kumagai and Oba) uses a static permittivity of 10.4 to 11.5 by axis.", "Only its likeliest places were calculated, so a lower one may have been missed. Only the nearest neighbours are listed, so longer bonds may be left out.", "The remaining notes are on the crystal's structure and ground state.", "A real form can lie above another if it is made at high pressure or temperature. DFT can also misrank two forms, as r²SCAN puts rutile above anatase, and hcp Co above bcc.", "r²SCAN+rVV10 puts Cu's and Ag's filled d levels too high, so such a compound's gap is typically 0.6 to 1.1 eV too narrow, and can close."], "structure": {"cell": {"a": 5.799, "c": 11.761}, "sites": [["Ag", "1a", 0, 0, 0], ["In", "1b", 0.5, 0.5, 0.5], ["In", "4m", 0, 0.5, 0.2453], ["Se", "4n", 0.225, 0.225, 0.3883], ["Se", "4n", 0.2754, 0.2754, 0.8836]], "relaxed_in": "r²SCAN+rVV10", "starting_structure": "a measured one from the Crystallography Open Database"}, "values": {"host_band_gap_eV": 1.18, "stable_charges": [2, 0], "further_charges_may_be_stable": true, "transition_levels": [{"charges": "+2/0", "above_valence_band_eV": 0.39, "below_conduction_band_eV": 0.79}]}, "ground_state": {"method": "r²SCAN+rVV10", "program": "our DFT code", "energy_above_hull_meV_per_atom": 6, "magnetic_order": "none"}, "notes_on_the_results": {"notes": ["VASP then ran HSE06 on three of the defect's structures and on the perfect cell, with the atoms held. Those are the states that were stable in r²SCAN or might become so, and the hybrid hasn't tested any other charge. The valence-band top is the perfect cell's highest level, moved by r²SCAN's step from its k-point to the true top, and the gap of 1.2 eV is HSE06's by our DFT code.", "As the Fermi level rises through the gap, the defect's charge goes from +2 to 0. (+2/0) lies 0.39 eV above the valence-band top and 0.79 eV below the conduction-band bottom. It takes more than one electron at once, but there the charge +1 lies 0.04 eV higher, so near that a negative U isn't shown. No negative state was found to be stable in the gap.", "Counting from the valence-band top, the study from r²SCAN+rVV10's energies, in the same gap, has (+2/+1) at 0.28 eV; (+1/0) at 0.40 eV. Not all of that study's levels are settled.", "At a charge of 0, it has 1 Ag at 2.63 Å, 1 Se at 2.67 Å and 2 In at 2.68 Å, and one Se atom has moved 1.2 Å away from it. At a charge of +2, it has 3 Se at 2.52 to 2.74 Å.", "The remaining notes are on the crystal's structure and ground state.", "The crystal lies 6 meV per atom above another structure of this formula, one built by analogy with a form of AgIn₅S₈, in space group F-43m."], "on_the_method": {"known_error": "This sort of defect wasn't checked systematically, but donors' levels deeper than 0.1 eV were 0.3 eV from measured ones on average, and anion vacancies' 0.5 eV."}}, "run_times": {"this_property": ["Our DFT code, r²SCAN single point, 2 runs (14 atoms): 17 s (32 k-points) and 29 s (100 k-points) on 4 vCPUs (AMD EPYC).", "Our DFT code, r²SCAN single point with band energies (14 atoms, 64 k-points, bands at 59 k-points): 21 s on 16 vCPUs (AMD EPYC).", "Our DFT code, r²SCAN single point with band energies (14 atoms, 64 k-points, bands at 14 k-points): 31 s on 4 vCPUs (AMD EPYC).", "Our DFT code, HSE06 single point with band energies (14 atoms, 75 k-points, bands at 2 k-points): 4.1 min on 16 vCPUs (AMD EPYC).", "Our DFT code, r²SCAN single point with band energies (14 atoms, 75 k-points, bands at 4 k-points): 15 s on 4 vCPUs (AMD EPYC).", "Our DFT code, r²SCAN DFPT Γ-point phonons, permittivity and Born charges with their ground state (14 atoms, 100 k-points, 405-point k-mesh for the density and further k-points of its own for the field's response): 4.1 min on 16 vCPUs (AMD EPYC).", "pydefect, finite-size charge corrections, 17 runs: 2 to 3 s each on 4 vCPUs (AMD EPYC), summing to 37 s.", "Its runs, timed or not, include those on the perfect crystal, and the semilocal search for the defect's structures."]}}